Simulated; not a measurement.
{"formula": "Cu2ZnSnSe4", "space_group": "I-42m", "property": "relaxed structure and ground state", "method": {"name": "r²SCAN0", "program": "dft", "in_general": "The crystal is relaxed with density functional theory in a plane-wave PAW code, using r²SCAN0, a hybrid of r²SCAN with a quarter of exact exchange, with spin. DFT starts from a learned potential's guess (PET-MAD or PET-OMat) where that lies near the starting structure, and from the starting structure too where the guess goes far. A few collinear magnetic orders are tried wherever a moment survives, and the relaxation keeps the starting symmetry unless such an order lowers it. All this is at 0 K, for perfectly ordered crystals, without zero-point energy, spin–orbit coupling, a Hubbard U or long-range dispersion forces. Here r²SCAN relaxes each crystal first and searches its magnetic orders. r²SCAN0 then relaxes it again on a coarser k-mesh, and its energy is corrected to the usual mesh by the change that r²SCAN shows between the two. In HSE06, where we tested it, that leaves an error of about 2 meV per atom in an insulator, and up to 20 in a metal. Where both functionals give a crystal no moments and a gap of over 0.15 eV, and r²SCAN shows that the coarser mesh displaces its structure, that is corrected in the same way."}, "caution": "Some of these results are doubtful; see the notes after them.", "values": {"volume_Å3_per_atom": 23.01, "density_g_per_cm3": 5.66, "formation_energy_eV_per_atom": -0.595, "band_gap_eV": 1.6, "least_direct_gap_eV": 1.6, "magnetic_order": "none"}, "structure": {"cell": {"a": 5.669, "c": 11.457}, "sites": [["Cu", "4d", 0, 0.5, 0.25], ["Zn", "2a", 0, 0, 0], ["Sn", "2b", 0, 0, 0.5], ["Se", "8i", 0.2439, 0.2439, 0.1311]], "relaxed_in": "r²SCAN0", "starting_structure": "a calculated one from the Materials Project", "before_relaxation": {"space_group": "I-42m", "cell": {"a": 5.758, "c": 11.521}, "sites": [["Cu", "4d", 0, 0.5, 0.25], ["Zn", "2a", 0, 0, 0], ["Sn", "2b", 0, 0, 0.5], ["Se", "8i", 0.2409, 0.2409, 0.1352]]}}, "notes_on_the_results": {"notes": ["Relaxed Cu₂ZnSnSe₄: space group I-42m, 8 atoms in the primitive cell, 23.01 Å³ per atom, 5.66 g/cm³", "Neighbours: Cu has 4 Se at 2.42 Å [CuSe₄ tetrahedron]. Zn has 4 Se at 2.47 Å [ZnSe₄ tetrahedron, angles 105 to 112°]. Sn has 4 Se at 2.54 Å [SnSe₄ tetrahedron]. Se has 2 Cu at 2.42 Å, 1 Zn at 2.47 Å and 1 Sn at 2.54 Å.", "Formation energy: −0.595 eV per atom, from fcc Cu (space group Fm-3m), hcp Zn (space group P6_3/mmc), grey Sn (space group Fd-3m) and trigonal Se (space group P3_121).", "Magnetism: no moments. No lower state with moments came from a search in r²SCAN, or from a start with high spins in r²SCAN0.", "r²SCAN had relaxed the crystal to 23.10 Å³ per atom.", "Band gap (r²SCAN0): 1.60 eV, direct, at Γ. On this structure r²SCAN has no gap. r²SCAN0 is meant for wide gaps. In our tests, those that it put under 5 eV were 0.8 eV too wide on average."], "on_the_method": {"caveats": ["On this structure r²SCAN has no gap. r²SCAN0 is meant for wide gaps. In our tests, those that it put under 5 eV were 0.8 eV too wide on average.", "This is the stannite ordering. Neutron studies find the kesterite ordering, with Cu and Zn partly mixed."]}}, "run_times": {"this_calculation": ["r²SCAN single point, 7 runs (8 atoms): from 6 s (75 k-points) to 26 s (432 k-points) on 4 vCPUs, summing to 1.7 min.", "r²SCAN relaxation (8 atoms, 200 k-points, 4 steps): 25 s on 4 vCPUs (AMD EPYC).", "r²SCAN0 single point, 3 runs (8 atoms, 75 k-points): from 14 s to 48 s (spin-polarised) on 16 vCPUs (AMD EPYC), summing to 95 s.", "r²SCAN0 single point, 2 runs (8 atoms, 75 k-points): 83 s and 88 s (spin-polarised) on 16 vCPUs.", "PBEsol+U single point (8 atoms, 16 k-points, spin-polarised): 10 s on 4 vCPUs (AMD EPYC).", "r²SCAN0 relaxation (8 atoms, 75 k-points, 4 steps): 74 s on 16 vCPUs (Intel Xeon).", "r²SCAN single point with band energies, 2 runs (8 atoms, 245 k-points): 10 s (bands at 3 k-points) and 21 s (bands at 105 k-points) on 4 vCPUs (AMD EPYC).", "r²SCAN single point with band energies (8 atoms, 245 k-points, bands at 392 k-points): 15 s on 16 vCPUs (AMD EPYC).", "r²SCAN0 single point with band energies (8 atoms, 75 k-points, bands at 2 k-points): 25 s on 16 vCPUs (AMD EPYC).", "Together these used 1.9 vCPU-hours."]}}